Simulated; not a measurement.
{"formula": "BeSiP2", "space_group": "I-42d", "property": "point defect", "of": {"defect": "Li on Be's site"}, "method": {"name": "r²SCAN supercell at one k-point, searched from several starting structures in PBEsol, corrected for its size, and set against HSE06's band edges", "program": "VASP 6.6.1, with our DFT code for the band edges and the permittivity, and pydefect 0.10.1 for the correction", "known_error": "Twenty-four acceptors' levels were 0.26 eV from measured ones on average, and mostly too deep; formation energies were 0.5 eV off for Schottky and Frenkel pairs, nearly all in halides, and a like calculation of neutral oxygen vacancies was 0.8 eV off."}, "notes": ["Charges from +1 to −1 were calculated, in a supercell of 48 atoms whose images lie 9.6 Å apart. There, at one mean-value k-point, away from Γ, VASP relaxed seven defect structures with PBEsol, and then, with r²SCAN, the best at each charge that the defect held. A relaxation stops, often at its first step in the second functional, once it is predicted to gain under 4 meV more in the first or 8 meV in the second, and that gain is counted. One that runs out of steps may have up to 50 meV left. The size correction (after Kumagai and Oba) uses a static permittivity of 9.7 to 10.1 by axis.", "Only the nearest neighbours are listed, so longer bonds may be left out.", "The remaining notes are on the crystal's structure and ground state.", "The gap in r²SCAN is typically 20 to 30% too narrow, by our tests."], "structure": {"cell": {"a": 5.117, "c": 10.201}, "sites": [["Be", "4a", 0, 0, 0], ["Si", "4b", 0, 0, 0.5], ["P", "8d", 0.2367, 0.25, 0.125]], "relaxed_in": "r²SCAN", "starting_structure": "a calculated one from the Alexandria database"}, "values": {"host_band_gap_eV": 1.87, "stable_charges": [0, -1], "transition_levels": [{"charges": "0/-1", "above_valence_band_eV": 0.09, "below_conduction_band_eV": 1.78, "kind": "shallow acceptor"}], "formation_energy_with_fermi_level_at_valence_band_top_eV": {"0": 1.84, "-1": 1.94}, "formation_energy_with_fermi_level_in_mid_gap_eV": 1.0, "growth_for_these_energies": {"favours_the_defect": "most", "chemical_potentials_from_elements_at_0_K_eV": {"Li": -1.27, "Be": -1.22}, "in_equilibrium_with": ["solid SiP from the Materials Project", "solid Li₂SiP₂ from OQMD", "solid Li₃Si₃P₇ from OQMD"]}}, "ground_state": {"method": "r²SCAN", "program": "our DFT code", "energy_above_hull_meV_per_atom": 0, "magnetic_order": "none"}, "notes_on_the_results": {"notes": ["Aligned by the mean electrostatic potential, HSE06's valence-band top lies 0.33 eV below r²SCAN's, and its conduction-band bottom 0.07 eV above r²SCAN's, whose gap is 1.47 eV with the supercell's settings. Unless it is said below, a deep level stays put while those edges move, so its depth changes by that edge's shift.", "The level (0/−1) is shallow: no deeper state of its hole was found by a search that began in PBEsol, and a hydrogen-like model with a calculated band mass of 0.64 free-electron masses binds it by roughly 0.09 eV.", "At a charge of −1, it has 4 P at 2.31 Å, where Be had 4 P at 2.17 Å."]}, "run_times": {"this_property": ["Our DFT code, r²SCAN single point (8 atoms, 75 k-points): 4 s on 4 vCPUs (Intel Xeon 6975P-C).", "Our DFT code, HSE06 single point with band energies (8 atoms, 147 k-points, bands at 2 k-points): 4.2 min on 16 vCPUs (Intel Xeon).", "Our DFT code, r²SCAN single point with band energies (8 atoms, 147 k-points, bands at 4 k-points): 6 s on 4 vCPUs (Intel Xeon).", "Our DFT code, r²SCAN DFPT Γ-point phonons, permittivity and Born charges with their ground state (8 atoms, 200 k-points, 600-point k-mesh for the density and further k-points of its own for the field's response): 17 s on 16 vCPUs (AMD EPYC).", "pydefect, finite-size charge corrections, 6 runs: 2 to 3 s each on 4 vCPUs (AMD EPYC), summing to 17 s.", "Its runs, timed or not, include those on the perfect crystal, and any on an element, but not those behind its hull of competing phases."]}}